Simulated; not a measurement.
{"step": "Si–H → H in one of that atom's back bonds, in a cell of charge +1", "site": "a dangling bond on Si, backed by two Si and one O", "place": "1.2 Å into the Si from interface 1, Si(001) under SiO₂", "stack": "SiO₂ on Si(001)", "series": ["H that leaves one passivated site, to end in a back bond (at H133, a dangling bond on Si, backed by two Si and one O) in a stack of SiO₂ on Si(001), by the charge"], "model": "The clean cell has 258 atoms and is 12.2 × 12.2 Å in the plane. It repeats 18 Å of Si and 12 Å of amorphous SiO₂, with no vacuum. In the plane the Si has r²SCAN's lattice constant (a = 5.444 Å). The film is one small, fully bonded network of about 2.3 g/cm³, which stands in for the glass. The channel's atoms with one, two and three bonds to O number 2, 6 and 2 at interface 1, and 4, 5 and 2 at interface 2. The cell is one of 48 networks that were annealed by switching bonds under a model of springs, with six H atoms on chosen sorts of site. The learned potential PET-MAD relaxed the lowest, and r²SCAN chose among eight for a low energy, a clean gap, a small field in the channel and a usual density. The cell was aged until 47 anneals and pushes with PET-MAD proposed nothing that r²SCAN put 0.01 eV lower. r²SCAN then relaxed its atoms and its period. A real interface has many local structures, and this is only one.", "method": "Plane-wave PAW DFT in our DFT code, with waves that fade out about a cutoff of 510 eV and end at 561, the one k-point (¼, ¼, ¼) and 0.01 eV of Gaussian smearing. A model of springs sketched routes for this step, with its possible partners and the sides from which they meet. A learned potential followed those, and proposed 2 routes. The meta-GGA r²SCAN took a single point at each one's top, and relaxed the ends of each, with all atoms free in a fixed lattice. It ran a climbing-image nudged elastic band of five inner images on 2 of them, and the one with about the lowest top is given, with a preference for the named bonds and for low ends. The screened hybrid HSE06 then relaxed that route's ends and band again. The values in the double range-separated hybrid HISS are single points on HSE06's structures. A charge's periodic images are removed by this study's own solution of Komsa and Pasquarello's model for layered dielectrics. A band edge is the bulk's in the same functional, lined up by the potential in its layer. Every functional's start, top and end were solved with a search for lower electronic states. This is one step at one site of one model, and another mechanism can be lower. The energies have no vibrations, tunnelling or temperature.", "known_errors": "Against 10 measured activation energies of H₂'s reaction with dangling bonds and of the H's loss, with zero-point terms, HSE06 was 0.35 eV off on average (16% of their size). That missed our marks, but beat predicting no change between like cases. The others' mean misses were: HISS 0.36 eV (17%), r²SCAN 0.39 eV (18%). At the Si and Ge of a channel, its barriers counted from H₂ in the gas were on average 0.33 eV too low (21%), and its energies to free an H atom 0.48 eV too high (18%). Some of the measured barriers count from H₂ dissolved in the oxide, which could move that first error by 0.1 eV (6%) either way. Those are all in Si, SiGe, SiC or SiO₂, and no other material's, passivant's or step's energy was checked. This stack's HSE06 barrier for holes from Si into amorphous SiO₂, as a mean over its interfaces, is 0.74 eV (17%) under the median of 4 laboratories' measurements. This stack's HSE06 barrier for electrons from the valence edge of Si into amorphous SiO₂, as a mean over its interfaces, is 0.49 eV (12%) under the median of 2 laboratories' measurements. In 162 cases drawn at random, a wider search from another seed found a top over 0.1 eV lower in r²SCAN for 11, by up to 1.05 eV (65% of its barrier). In 124 cases, VASP's r²SCAN barrier on the same structures differed by 0.01 eV on average (0.9%).", "notes": ["In HSE06, HISS and r²SCAN the start has a hole in the stack's own bands, or on atoms further from the site. Its energy then may depend on this thin cell, so no barrier or reaction energy uses it."], "conventions": "The reaction energy is the end's less the start's. Each is this route's own local minimum, with the reactants or the products side by side, and their lowest form can lie well under it. Atoms keep their numbers in the clean stack, but for added ones and the site's own H, which follow those, and z runs across the layers. Each near atom is given in one periodic image, so a bond may cross the cell's edge. An IAO charge is an atom's charge in our DFT code's intrinsic atomic orbitals. This thin cell's gap is wider than the bulk's, so it can hold a carrier on atoms that it would leave in a thick layer.", "bonds_in_HSE06": {"broken": ["Si117–Si128"], "formed": ["Si117–H259"]}, "reverse_barrier_eV": {"HSE06": 0.05, "HISS": 0.09, "r²SCAN": 0.04}, "eV over the neutral passivated site alone and a hole at the valence edge of Si": {"top": {"HSE06": 1.99, "HISS": 1.95, "r²SCAN": 2.12}, "end": {"HSE06": 1.93, "HISS": 1.86, "r²SCAN": 2.08}}, "paths": {"HSE06": {"distance_along_it_angstrom": [0.0, 0.03, 0.55, 1.02, 1.57, 1.97, 2.35], "uncorrected_energy_eV": [0.0, 0.0, 0.1, 0.45, 1.37, 1.71, 1.65], "lengths_angstrom": {"Si117–Si128": [2.33, 2.33, 2.31, 2.3, 2.51, 2.73, 2.97], "Si117–H259": [3.22, 3.22, 3.02, 2.68, 2.18, 1.85, 1.65]}}, "r²SCAN": {"distance_along_it_angstrom": [0.0, 0.36, 0.74, 1.17, 1.58, 1.97, 2.34], "uncorrected_energy_eV": [0.0, 0.04, 0.2, 0.67, 1.49, 1.83, 1.79], "lengths_angstrom": {"Si117–Si128": [2.34, 2.32, 2.3, 2.31, 2.51, 2.75, 2.98], "Si117–H259": [3.23, 3.11, 2.9, 2.52, 2.14, 1.84, 1.66]}}}, "hydrogen's_vibrations_in_r²SCAN": {"moving_atoms_with_all_others_held": ["H259"], "harmonic_modes_per_cm": {"start": [644, 731, 2153], "top": ["367i", 710, 1776], "end": [614, 931, 1619]}, "zero_point_energy_to_add_eV": {"barrier": {"H": -0.065, "D": -0.046}, "reverse_barrier": {"H": -0.042, "D": -0.03}, "reaction_energy": {"H": -0.023, "D": -0.016}}}, "electrons_in_HSE06": {"gap of Si, eV": 1.13, "start": {"iao_charges": {"H259": -0.1, "Si128": 0.7, "Si117": -0.11}, "hirshfeld_spins": {"Si13": 0.02, "Si34": 0.02, "Si1": 0.01, "Si12": 0.01}}, "top": {"iao_charges": {"H259": -0.04, "Si128": 0.74, "Si117": 0.06}, "hirshfeld_spins": {"Si128": 0.44, "Si117": 0.15}, "localised orbitals over the valence edge of Si": [{"eV": 0.38, "spin": "down", "filling": 0.0, "largest_shares": {"Si128": 0.25, "Si117": 0.17, "H259": 0.11, "Si112": 0.05}}]}, "end": {"iao_charges": {"H259": -0.1, "Si128": 0.79, "Si117": 0.12}, "hirshfeld_spins": {"Si128": 0.52, "Si112": 0.11}, "localised orbitals over the valence edge of Si": [{"eV": 0.34, "spin": "down", "filling": 0.0, "largest_shares": {"Si128": 0.32, "Si112": 0.11, "Si117": 0.1, "H259": 0.1}}]}}, "ends_in_HSE06": {"start": [{"atom": "H259", "bonds_angstrom": {"Si128": 1.485}}, {"atom": "Si128", "bonds_angstrom": {"H259": 1.485, "O181": 1.634, "Si112": 2.33, "Si117": 2.335}, "bond_angles_degrees": [103.9, 105.2, 109.4, 111.6, 112.7, 113.3]}, {"atom": "Si117", "bonds_angstrom": {"Si108": 2.314, "Si128": 2.335, "Si127": 2.354, "Si107": 2.364}, "bond_angles_degrees": [99.5, 102.5, 111.5, 111.6, 113.0, 119.0]}], "end": [{"atom": "H259", "bonds_angstrom": {"Si128": 1.62, "Si117": 1.652}, "bond_angles_degrees": [130.3]}, {"atom": "Si128", "bonds_angstrom": {"O181": 1.6, "H259": 1.62, "Si112": 2.332}, "bond_angles_degrees": [101.0, 110.0, 116.8]}, {"atom": "Si117", "bonds_angstrom": {"H259": 1.652, "Si108": 2.302, "Si127": 2.349, "Si107": 2.367}, "bond_angles_degrees": [87.3, 98.3, 103.6, 117.7, 119.4, 124.2]}]}, "near_atoms_in_HSE06_angstrom": {"start": {"H259": [1.04, 0.54, 1.06], "Si128": [1.29, -0.33, -0.11], "Si117": [-0.62, -0.7, -1.4], "O181": [1.75, -1.82, 0.4], "Si127": [-2.56, -0.84, -0.07], "O239": [-2.11, -1.61, 1.32], "Si108": [-1.17, 1.16, -2.67], "Si112": [3.08, 0.39, -1.42], "Si118": [-1.85, 2.8, -1.08], "Si107": [0.0, -2.56, -2.72], "Si124": [-3.46, 1.45, 0.17], "O216": [0.22, 3.52, 1.59], "Si129": [-0.11, 3.97, 0.05], "Si130": [2.26, -3.31, 0.05], "Si110": [2.5, 2.31, -2.62], "O199": [-0.28, -0.62, 4.31], "Si99": [0.69, 1.71, -4.01], "O256": [4.45, 1.17, 1.36], "O213": [1.6, 1.28, 4.31], "Si101": [3.68, -1.44, -2.74], "Si116": [-4.22, -1.98, -1.3], "Si100": [1.84, -2.0, -4.07], "Si123": [4.96, 0.51, -0.03], "Si97": [-2.99, 0.46, -4.0], "Si96": [-1.81, -3.22, -4.05]}, "top, those over 0.1 Å from the start": {"H259": [0.0, 0.0, 0.0], "Si128": [1.51, -0.33, -0.07], "Si117": [-0.77, -0.73, -1.51], "O181": [1.67, -1.87, 0.34], "Si112": [3.15, 0.4, -1.51]}, "end, those over 0.1 Å from the start": {"H259": [0.05, -0.1, -0.28], "Si128": [1.62, -0.27, 0.11], "Si117": [-0.82, -0.74, -1.53], "O181": [1.71, -1.86, 0.31], "Si112": [3.18, 0.41, -1.49]}}, "other_routes_in_r²SCAN": ["Its top lies 0.02 eV over the given one's."], "run_times": ["r²SCAN relaxation in our DFT code (258 atoms): 66 s on 16 vCPUs (AMD EPYC).", "r²SCAN single point with a search for lower states in our DFT code, 4 runs (258 atoms): 119 to 184 s each on 16 vCPUs (AMD EPYC).", "sketches of the reaction's routes from a model of springs: 3 s on 2 vCPUs (AMD EPYC).", "searches for saddles and their ends with a learned potential, and not DFT (258 atoms): 8 s on one shared H100.", "r²SCAN single point in our DFT code, 2 runs (258 atoms): 62 to 68 s each on 16 vCPUs (AMD EPYC).", "r²SCAN relaxation of a reaction's end in our DFT code, 4 runs (258 atoms): 104 to 112 s each on 16 vCPUs (AMD EPYC).", "r²SCAN elastic band in our DFT code, 2 runs (258 atoms): 779 to 787 s each on 32 vCPUs (AMD EPYC).", "HSE06 relaxation in our DFT code (258 atoms): 20 s on one H100.", "HSE06 single point with a search for lower states in our DFT code, 4 runs (258 atoms): 34 to 49 s each on one H200.", "HSE06 relaxation of a reaction's end in our DFT code, 2 runs (258 atoms): 357 to 403 s each on 16 vCPUs (AMD EPYC).", "HSE06 elastic band in our DFT code (258 atoms): 192 s on one H200.", "HISS single point with a search for lower states in our DFT code, 4 runs (258 atoms): 59 to 74 s each on one H200.", "r²SCAN displacements of hydrogen in our DFT code, 3 runs (258 atoms): 254 to 258 s each on 16 vCPUs (AMD EPYC)."]}